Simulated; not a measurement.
{"formula": "NiRh4Zn2Ge", "space_group": "P4/mmm", "property": "electric field gradients and quadrupole couplings", "method": {"name": "r²SCAN", "program": "our DFT code", "known_error": "In our tests on 74 crystals, none a known magnet or with a U, 83 quadrupole couplings lay typically 10% from the measured ones, but small ones can be far off, and in four salts with nearly degenerate d orbitals Fe's Mössbauer splittings were mostly 1.6 to 3 times too large."}, "notes": ["The gradients are for atoms at rest. Vzz is the tensor's principal value of largest size. A coupling is the size of eQVzz/h, for the isotope's tabulated quadrupole moment Q (Stone, IAEA, INDC(NDS)-0833, 2021). A site's number counts its element's sites in the structure's order.", "The gradient at Ni is less sure than the known error says. In our repeats of gradients over 0.3 × 10²¹ V/m² that passed our other checks, our DFT code's and VASP's sizes differed by over a quarter at 17 of 48 sites of Ni and 12 of 44 of Ir, against 4% of all others.", "The gradients are those of the magnetic state, whose order, uneven filling of the orbitals or slight distortion can give a site a gradient or an asymmetry that the structure's symmetry forbids. Where it makes a site's atoms differ, the largest is given. An NQR line leaves out the hyperfine field of that order, which would split it.", "The remaining notes are on the crystal's structure and ground state.", "r²SCAN can give a metal moments that are too large, or that the real one lacks, and can choose the wrong order."], "caution": "Some of these results are doubtful; see the notes after them.", "structure": {"cell": {"a": 4.207, "c": 5.935}, "sites": [["Ni", "1a", 0, 0, 0], ["Rh", "4i", 0, 0.5, 0.2527], ["Zn", "1b", 0, 0, 0.5], ["Zn", "1c", 0.5, 0.5, 0], ["Ge", "1d", 0.5, 0.5, 0.5]], "relaxed_in": "r²SCAN", "starting_structure": "a calculated one from the Open Quantum Materials Database"}, "values": {"sites": {"Ni": {"Vzz_1e21_V_per_m2": 2.35, "asymmetry": 0.0, "isotope": "61Ni", "quadrupole_coupling_size_MHz": 9.21, "highest_NQR_line_MHz": 4.61}, "Rh": {"Vzz_1e21_V_per_m2": 1.37, "asymmetry": 0.11}, "Zn1": {"Vzz_1e21_V_per_m2": -2.29, "asymmetry": 0.0, "Vzz_axis": "along c", "isotope": "67Zn", "quadrupole_coupling_size_MHz": 6.75, "highest_NQR_line_MHz": 2.03}, "Zn2": {"Vzz_1e21_V_per_m2": 2.45, "asymmetry": 0.0, "Vzz_axis": "along c", "isotope": "67Zn", "quadrupole_coupling_size_MHz": 7.24, "highest_NQR_line_MHz": 2.17}, "Ge": {"Vzz_1e21_V_per_m2": 0.35, "asymmetry": 0.0, "isotope": "73Ge", "quadrupole_coupling_size_MHz": 1.66, "highest_NQR_line_MHz": 0.277}}}, "ground_state": {"method": "r²SCAN", "program": "our DFT code", "energy_above_hull_meV_per_atom": 34, "magnetic_order": "ferromagnetic"}, "notes_on_the_results": {"notes": ["At Ni, Rh and Ge, a coarser mesh of k-points may change the gradient by up to a quarter, or by 0.04 × 10²¹ V/m² where it is small."]}, "run_times": {"this_property": ["Our DFT code, r²SCAN single point with electric field gradients, 2 runs (8 atoms, spin-polarised): 42 s (1,694 k-points) and 99 s (3,872 k-points) on 16 vCPUs (AMD EPYC)."]}}